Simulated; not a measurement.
{"formula": "BaAu2Te2S6", "space_group": "P-1", "property": "lattice thermal conductivity", "of": {"temperature_K": 300}, "method": {"name": "the phonons' Boltzmann equation by relaxation times, with three-phonon and isotope scattering, and wave-like tunnelling between branches, on forces from r²SCAN+rVV10", "program": "The DFT code and phono3py 4.13, with our own scripts for the force constants", "known_error": "In our tests near 300 K, some in PBEsol, crystals that were too anharmonic for this method or had imaginary modes came out at 0.3 to 4 times the measured value."}, "notes": ["The crystal is taken as perfectly ordered, and any mixing of its elements on one kind of site, as in a solid solution, would usually lower the conductivity, and greatly if their masses differ widely.", "An element's sites are numbered in the order in which the structure lists them.", "Wavevectors q are in the reciprocal axes of the conventional cell.", "The values leave out spin–orbit coupling.", "The remaining notes are on the crystal's structure and ground state.", "The gap in r²SCAN+rVV10 is typically 20 to 30% too narrow, by our tests.", "With spin–orbit coupling a gap in r²SCAN+rVV10 is usually too narrow, so it needn't be nearer the real one than the gap without."], "caution": "Some of these results are doubtful; see the notes after them.", "structure": {"cell": {"a": 7.32, "b": 7.456, "c": 8.05, "alpha": 118.72, "beta": 86.32, "gamma": 117.21}, "sites": [["Ba", "1a", 0, 0, 0], ["Au", "2i", 0.2185, 0.8726, 0.5174], ["Te", "2i", 0.3414, 0.668, 0.0339], ["S", "2i", 0.0911, 0.7912, 0.2236], ["S", "2i", 0.3607, 0.9295, 0.793], ["S", "2i", 0.3901, 0.5145, 0.2116]], "relaxed_in": "r²SCAN+rVV10", "starting_structure": "a calculated one from the Alexandria database"}, "values": {"conductivity_W_per_m_K": null}, "ground_state": {"method": "r²SCAN+rVV10", "program": "dft", "energy_above_hull_meV_per_atom": 141, "magnetic_order": "none"}, "notes_on_the_results": {"notes": ["The conductivity isn't settled, since the fitted force constants give imaginary phonons, among them one of 10i cm⁻¹ at q = (0, 0, 1/2) (in the Brillouin zone of P-1), with 36% of its kinetic energy on Te, 27% on Ba, 25% on S (12% on S1 and 10% on S2) and 12% on Au, which may be the fit's error or a real instability.", "With the imaginary modes simply left out, phono3py gives 0.41 W/(m K) at 300 K, as a mean over directions, with principal values from 0.31 to 0.50. That is by relaxation times and tunnelling, and without four-phonon scattering. It may be far off, and counts as no value. In our test in DFT, five real crystals with modes of up to 110i cm⁻¹ came out at 0.3 to 1.9 times their measured conductivities.", "Its harmonic spectrum, by frozen waves, leaves it unsettled whether any mode is imaginary. The lowest came out at 8i cm⁻¹ at q = (0, 0, 1/2)."]}, "run_times": {"this_property": ["Drawing of randomly displaced supercells: 2 s on 4 vCPUs (AMD EPYC).", "r²SCAN+rVV10 single point, 146 runs: from 5 s (33 atoms, 6 k-points) to 50 s (44 atoms, 2×2×2 k-mesh) on 16 vCPUs, summing to 33 min.", "r²SCAN DFPT permittivity and Born charges with their ground state (11 atoms, 48 k-points, further k-points of its own for the field's response): 38 s on 16 vCPUs (Intel Xeon).", "phono3py, harmonic phonons, after a fit of force constants to given forces (11 atoms, 891 q-points): 1.9 min on 16 vCPUs (Intel Xeon).", "phono3py, phonon Boltzmann transport by relaxation times with three-phonon scattering, after a fit of force constants to given forces (11 atoms, 891 q-points): 4.7 min on 16 vCPUs (Intel Xeon).", "Together these used 11 vCPU-hours."]}}